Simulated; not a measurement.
{"formula": "YbNi", "space_group": "Pnma", "property": "surface energy and work function", "of": {"face": "(2 1 0)", "termination": "Ni, with Yb at 0.22 Å beneath it as cut"}, "method": {"name": "r²SCAN on a slab", "program": "dft", "known_error": "In our r²SCAN tests on four faces of Fe and Ni, work functions were 0.25 to 1.0 eV too low, and Fe's mean surface energy matched measurement; other magnets' are untested."}, "notes": ["The slab was started in the crystal's magnetic order, and no other was tried at the face.", "Its f electrons can settle in other orbitals than the crystal's, which isn't checked directly. In our tests that moved a metal's surface energy by about 0.1 J/m², and made an oxide's far too high.", "The surface stress is rough: in our test on one face of a metal, it went from 0.8 to 1.9 N/m with the mesh and the thickness.", "The moments are sizes, for each element's outermost atoms, however deep those lie. Each is within a sphere whose radius is about 0.4 of its atom's shortest bond, so a change in that bond at the face changes the value by that alone.", "The cut breaks 20.4 Yb–Ni (2.85 to 2.90 Å), 10.2 Yb–Yb (3.53 Å) and 3.4 Ni–Ni (2.34 Å) bonds per nm², for the two new faces together.", "The slab is bare and stoichiometric. A learned potential (PET-OMat) chose its cut and starting positions, from which r²SCAN relaxed it. A reconstruction may have been missed, and no other thickness was tried.", "The values leave out spin–orbit coupling.", "The remaining notes are on the crystal's structure and ground state.", "r²SCAN binds trivalent Yb too weakly, by about 0.6 eV for each Yb atom beyond its usual error, and divalent YbCl₂ by 0.4, in our tests against measurement. It also puts Yb's filled 4f levels too high, which narrows the gap of a compound of divalent Yb or closes it."], "caution": "The crystal's structure or ground state is in some doubt; see the notes after the results.", "values": {"surface_energy_J_per_m2": 1.14, "work_function_eV": 3.31, "tensile_surface_stress_averaged_over_directions_N_per_m": 0.9, "outer_atoms_move_out_from_slab_middle_A": {"Ni": -0.32}, "moment_within_spheres_of_topmost_atoms_μB": {"Yb": 0.25}, "their_moment_within_spheres_in_the_crystal_μB": {"Yb": 0.32}}, "structure": {"cell": {"a": 7.305, "b": 3.94, "c": 5.469}, "sites": [["Yb", "4c", 0.1786, 0.25, 0.1206], ["Ni", "4c", 0.0295, 0.25, 0.6087]], "relaxed_in": "r²SCAN", "starting_structure": "a calculated one from the Materials Project", "slab": {"atoms": 80, "thickness_A": 13.4, "surface_cell": {"a": 10.94, "b": 10.75, "gamma": 90.0}}}, "ground_state": {"method": "r²SCAN", "program": "dft", "energy_above_hull_meV_per_atom": 4, "magnetic_order": "antiferromagnetic", "kind_of_order_is_decided_in_this_method": false}, "notes_on_the_results": {"notes": ["The remaining notes are on the crystal's structure and ground state.", "The magnetic order is undecided, since the lowest states are too close to rank with confidence. DFT often gives a metal weak moments that the real one lacks, so this one's may not be real.", "Spin–orbit coupling takes the ground state's density of states at the Fermi level from 2.07 to 4.51 per eV per atom. So large a change may come from a sharp peak, and is then unreliable.", "Spin–orbit coupling takes the ground state's largest spin moment from 0.32 to 0.17 μB."]}, "run_times": {"this_property": ["The learned potential PET-OMat, first guess at the structure, which DFT may not use (16 atoms): 8 s on 4 vCPUs (AMD EPYC).", "The learned potential PET-OMat, screening and relaxations of candidate slabs, 3 runs (at most 96 atoms): from 42 s (1 face) to 3.4 min (14 faces) on 16 vCPUs (AMD EPYC), summing to 4.8 min.", "r²SCAN relaxation in a fixed cell, 3 runs (spin-polarised, cell with vacuum): from 2.1 min (32 atoms, 36 k-points, 4 steps) to 8.1 min (80 atoms, 16 k-points, 5 steps) on 16 vCPUs (AMD EPYC), summing to 12 min.", "r²SCAN single point, 6 runs (spin-polarised): from 85 s (16 atoms, 9×9×9 k-mesh) to 8.0 min (80 atoms, 30 k-points, cell with vacuum) on 16 vCPUs, summing to 27 min.", "Together these used 12 vCPU-hours.", "These runs were for 3 cuts of its faces together."]}}